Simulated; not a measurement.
{"formula": "MoN", "space_group": "P-6m2", "property": "dilute substitutional solute", "of": {"solute": "Te"}, "method": {"name": "r²SCAN supercell, relaxed in a fixed cell and corrected for its strain", "program": "dft", "known_error": "In pure non-magnetic metals, plain r²SCAN missed 22 measured heats of solution by 0.13 eV on average and up to 0.5, 32 changes of volume by 0.6 Å³ and up to 3.8, with transition metals' the worst, and 18 bindings with a vacancy by 0.07 eV and up to 0.2, and all three heats at saturation were 0.3 to 0.7 eV too high; no compound was checked."}, "notes": ["One atom of Te took the place of one of Mo or N in a supercell of 64 atoms that repeats every 9.5 Å, and the atoms were relaxed in the fixed cell. Each of two unlike sites was calculated."], "caution": "Some of these results are doubtful; see the notes after them.", "values": {"replaces": "Mo", "heat_of_solution_from_its_element_eV": 5.63, "chemical_potential_of_the_replaced_atom_for_that_heat_from_its_element_eV": 0.0, "heat_of_solution_at_saturation_eV": 6.15, "change_of_volume_Å3_per_solute_atom": 9.4}, "structure": {"cell": {"a": 2.862, "c": 2.84}, "sites": [["Mo", "1a", 0, 0, 0], ["N", "1d", "1/3", "2/3", 0.5]], "relaxed_in": "r²SCAN", "starting_structure": "a calculated one from the Open Quantum Materials Database"}, "ground_state": {"method": "r²SCAN", "program": "dft", "energy_above_hull_meV_per_atom": 140, "magnetic_order": "none"}, "notes_on_the_results": {"notes": ["Its heat of solution on Mo is 5.63 eV, counted from trigonal Te (space group P3_121). By these energies the host lies above a mixture of other phases, and so can't grow in equilibrium. The conditions that those would set stand in for its growth, with a chemical potential, counted from the element at 0 K, of 0.00 eV for Mo. The heat would be 5.99 eV on N. At saturation the heat on Mo is 6.15 eV, with chemical potentials, counted from the elements at 0 K, of −0.53 eV for Te and 0.00 eV for Mo, in equilibrium with elemental Mo and solid Mo₃Te₄ from the Materials Project. The higher the heat at saturation, the less dissolves. The host lies 140 meV per atom above its competing phases of other formulas, and is taken as level with them for the chemical potentials, which is a convention: setting them by the host and some of those phases could move a heat by many times that much.", "With the Te on Mo, relaxing moves the nearest atoms: 6 N by 0.17 Å outwards. The Te stays on the site, and as nearest neighbours has 6 N at 2.35 Å. By the cell's stress and the host's bulk modulus, each atom of Te would swell the crystal by 9.4 Å³, or 93% of a mean atom's volume. For the fixed cell's strain, 0.10 eV has been taken off its energy there. For a large misfit, larger cells changed the heats by up to 0.2 eV in our three tests, and may change them by more. This state has no moments, and no run started with one on the solute.", "On N the Te would change the volume by +21.7 Å³, and has 6 Mo at 2.48 Å and 6 N at 2.90 to 2.93 Å.", "No site between the atoms was calculated. Each cell was relaxed again after the Te had been pushed 0.3 Å off its place, so that no symmetry could hold it. That gained no more than 0.02 eV. A lower form may still have been missed. Zero-point motion and the entropy of vibrations are left out.", "The remaining notes are on the crystal's structure and ground state.", "Another structure of this formula, a measured one (COD 1532798) in space group P6_3mc, lies 107 meV per atom below the crystal."]}, "run_times": {"this_property": ["Choice of a supercell: 4 s on 16 vCPUs (AMD EPYC).", "r²SCAN single point (2 atoms, 6,912 k-points): 7 s on 4 vCPUs (Intel Xeon 6975P-C).", "r²SCAN single point, 2 runs (2 atoms, 6,912 k-points): 12 to 14 s each on 4 vCPUs (AMD EPYC).", "r²SCAN single point, 4 runs (64 atoms): from 44 s (3×3×3 k-mesh, spin-polarised) to 89 s (6×6×6 k-mesh) on 16 vCPUs (AMD EPYC), summing to 4.4 min.", "r²SCAN relaxation in a fixed cell, 6 runs (64 atoms, 3×3×3 k-mesh): from 28 s (5 steps) to 64 s (6 steps) on 16 vCPUs (AMD EPYC), summing to 5.0 min.", "Together these used 2.6 vCPU-hours.", "Its runs, timed or not, include those on the perfect crystal, but not any shared ones behind its elements' energies and its competing phases."]}}